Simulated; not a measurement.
{"formula": "Mg4AuBi", "space_group": "Pmc2_1", "property": "Bader charges", "method": {"name": "r²SCAN, with Bader's analysis of the density", "program": "our DFT code", "known_error": "In our tests on over 100 crystals, our DFT code's and VASP's mean charges of an element differed by 0.01 e in the median, and by about 0.3 e at most, in perchlorates, where our DFT code's match a calculation with all the electrons."}, "notes": ["A Bader charge is not an oxidation state: in a salt it's usually smaller, and in an alloy it also counts how the atoms share the space.", "Our own script averages the atoms' charges, and gives any maximum of the density on a bond between two like atoms of a non-metal or metalloid to those atoms.", "Electrons between the atoms, as in an electride, count as an atom's unless the density has a maximum there.", "The values leave out spin–orbit coupling."], "caution": "The crystal's structure or ground state is in some doubt; see the notes after the results.", "structure": {"cell": {"a": 4.295, "b": 8.856, "c": 7.098}, "sites": [["Mg", "2a", 0, 0.1252, 0], ["Mg", "2a", 0, 0.3256, 0.4149], ["Mg", "2b", 0.5, 0.2192, 0.7066], ["Mg", "2b", 0.5, 0.4352, 0.0783], ["Au", "2a", 0, 0.3906, 0.7927], ["Bi", "2b", 0.5, 0.1093, 0.3038]], "relaxed_in": "r²SCAN", "starting_structure": "a calculated one, made by putting other elements into a structure from the Materials Project or the Crystallography Open Database and relaxing it with the learned potential PET-OMat"}, "values": {"mean_charges_e": {"Mg": 1.49, "Au": -3.52, "Bi": -2.42}, "mean_basin_volumes_Å3": {"Mg": 7.9, "Au": 50.5, "Bi": 52.9}}, "ground_state": {"method": "r²SCAN", "program": "our DFT code", "energy_above_hull_meV_per_atom": 48, "magnetic_order": "none"}, "notes_on_the_results": {"notes": ["The remaining notes are on the crystal's structure and ground state.", "Another structure of this formula, one from Alexandria in space group P4/mmm, lies 28 meV per atom below the crystal."]}, "run_times": {"this_property": ["Our DFT code, r²SCAN single point with Bader charges (12 atoms, 320 k-points): 59 s on 4 vCPUs (AMD EPYC)."]}}